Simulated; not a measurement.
{"formula": "CsErZnSe3", "space_group": "Cmcm", "property": "the band gap in LAK, TASK, mTASK or HLE17, semilocal stand-ins for a hybrid", "method": {"name": "a meta-GGA made for gaps, starting from the crystal as relaxed in r²SCAN+rVV10", "program": "VASP 6.6.1", "settings": {"functional": "mTASK"}, "run_in": "mTASK", "in_general": "Each meta-GGA is self-consistent on the ground state's structure and magnetic order, without spin–orbit coupling. In our tests against measured gaps, mean errors for s–p semiconductors and wide-gap insulators were: TASK +0.1 and −0.5 eV, mTASK +0.4 and +0.5, LAK −0.2 and −2.4, HLE17 −0.3 and −1.7, and r²SCAN −0.6 and −2.5. All were low for oxides with empty d shells, and TASK averaged −0.7 in oxides and fluorides. VASP gives the levels, and our own scripts find the band edges. Any check in GPAW calls Libxc through a wrapper of our own for LAK and HLE17, and makes some of its PAW files afresh.", "caveats": ["Our PAW files hold the 4f electrons of Er in the core, as those of a trivalent ion, so its 4f moments and levels are left out unless a method treats that shell by name."]}, "structure": {"cell": {"a": 4.092, "b": 15.799, "c": 10.8}, "sites": [["Cs", "4c", 0, 0.2587, 0.25], ["Er", "4a", 0, 0, 0], ["Zn", "4c", 0, 0.5407, 0.25], ["Se", "4c", 0, 0.946, 0.25], ["Se", "8f", 0, 0.3817, 0.5564]], "relaxed_in": "r²SCAN+rVV10", "starting_structure": "a measured one from the Crystallography Open Database"}, "values": {"band_gap_in_mTASK_in_eV": 3.77, "excess_of_the_least_direct_gap_over_the_band_gap_in_mTASK_in_eV": 0}, "notes_on_the_results": {"notes": ["Band gap in mTASK, by VASP, on the structure that r²SCAN+rVV10 gave: 3.77 eV, direct, at Γ.", "Band gap in r²SCAN+rVV10 itself, by our DFT code in the ground state: 2.57 eV, indirect, from Γ to the zone-boundary point k = (0, 1, 0). Here k is in the reciprocal axes of the conventional cell."]}, "run_times": {"this_calculation": ["VASP, mTASK ground state and band-edge search (12 atoms, 48 k-points): 3.4 min on 16 vCPUs (AMD EPYC)."]}}